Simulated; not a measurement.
{"title": "Co-reactant's ligand exchange, on hydroxylated monoclinic HfO₂(-111), with 2.3 terminal OH and 2.3 bridging OH per nm²: first Sn(NMe₂)₄ binds at O–H and loses NMe₂ as HNMe₂; and in this step H₂O replaces the grafted group's NMe₂ with OH, releasing HNMe₂", "sort": "co-reactant's ligand exchange", "process": "Steps of this sort occur in a co-reactant's half-cycle of atomic layer deposition. These molecules and this surface are one of many combinations that were calculated for comparison, and need not be a working process.", "equation": "O–Sn(NMe₂)₃* + H₂O → O–Sn(NMe₂)₂(OH)* + HNMe₂", "notation": "A star marks what is bound to the surface. The atoms before a grafted atom count the surface's hydrogens that its ligands have taken, and it may be bonded to more. NMe₂ is dimethylamido.", "surface": "hydroxylated monoclinic HfO₂(-111), with 2.3 terminal OH and 2.3 bridging OH per nm², carrying the product of O–H* + Sn(NMe₂)₄ → O–Sn(NMe₂)₃* + HNMe₂. Its Sn atom is bonded to two O of the face's own", "molecules": ["Sn(NMe₂)₄, tetrakis(dimethylamido)tin (TDMASn)", "H₂O, water", "HNMe₂, dimethylamine"], "series": [{"series": "on several surfaces: first Sn(NMe₂)₄ binds at X–H and loses NMe₂ as HNMe₂; and in this step H₂O replaces the grafted group's NMe₂ with OH, releasing HNMe₂", "what_changes": "the surface", "here": "hydroxylated monoclinic HfO₂(-111), with 2.3 terminal OH and 2.3 bridging OH per nm²"}, {"series": "on hydroxylated monoclinic HfO₂(-111), with 2.3 terminal OH and 2.3 bridging OH per nm²: first M(NMe₂)₄ binds at O–H and loses NMe₂ as HNMe₂; and in this step H₂O replaces the grafted group's NMe₂ with OH, releasing HNMe₂", "what_changes": "the central atom M", "here": "Sn"}], "method": {"slab": "The slab was cut from the bulk crystal, with 3 trilayers, of which the lowest is held. Water was split on it, at places that were sought with the learned potential PET-MAD and ranked in r²SCAN+rVV10. Its back has the same ending, which is held too. The cell has r²SCAN+rVV10's own lattice constants. A terminal OH can lean over to bridge two Hf at almost no change of energy, so an adsorbate can move it. On the like face of ZrO₂ every OH is bridging. For this record DFT relaxed all but the 45 held atoms of the slab's 153 (Hf₃₆SnC₆H₂₉N₃O₇₈), in a periodic cell of 11.87 by 12.09 Å at 114° (1.31 nm²) that is 30 Å high.", "dft": "Plane-wave PAW DFT in our DFT code, with a cutoff of 540 eV (around which the plane waves fade out), the Γ point alone, Gaussian smearing of 0.01 eV and a dipole correction. Each gas is one molecule in a box, at the same cutoff. Structures were converged on r²SCAN+rVV10's own forces, to 0.03 eV/Å unless a doubt says otherwise, by our optimiser, in which a learned potential only chooses the next point. Each energy is then a single point with a search for lower electronic states, magnetic ones included. The values in HSE06-D3(BJ), rev-vdW-DF2, RPBE and ωB97M-V are such single points on r²SCAN+rVV10's structures, and not those methods' own minima or saddles. RPBE has no dispersion term, so can put a state that dispersion binds, as it does a large adsorbed molecule, far too high.", "search": "Paths were searched with the potential PET-MAD (PET-MAD-S 1.6, learned from r²SCAN without spin), with D3(BJ) added. From 7 choices of reacting atoms it relaxed 192 poses with the bonds half made, tried to climb from 27 of them to saddles, and drove the bonds from 20 other starts, and found 28 paths, repeats included. The choices were of these sorts: at the grafted Sn, with the molecule's hydrogen going straight to the NMe₂; at the grafted Sn, with the molecule's proton passed on by an OH bonded to two Hf; at the grafted Sn, with the molecule's proton passed on by an OH bonded to one Hf. A second learned potential made 147 further searches for saddles and relaxed 200 poses of the adsorbed gas. The path that is given began as the second potential's proposal. 5 of the lowest paths were then tried in DFT. The record gives one that runs downhill from the gas if there is one, and otherwise the lowest, preferring those without side reactions. Each saddle has a negative curvature in DFT, and was followed down on both sides. A lower path, or another reaction altogether, may exist. Any barrier between the gas and the path's start wasn't searched for in DFT.", "zero_point_terms": "They are harmonic, from the vibrations of 18 atoms at and around the reacting bonds, with all the others held. Each is for r²SCAN+rVV10's own states, and needn't suit a method whose value is between others.", "warnings": "The optimiser's points go through the program's interface for dynamics, which can warn of a trajectory's energy whenever the search jumps to an unrelated structure. A real change of electronic state at a given structure shows against its single point, and is then listed as a doubt."}, "known_errors": ["This sort of step missed our check against measurements. Against 4 measured apparent activation energies, of silanes with silica's OH and of water with Al–CH₃, with zero-point terms added, r²SCAN+rVV10 was off by 0.27 eV on average (31% of their mean size), and too low in 2. On the same structures the error was 0.26 eV (30%) in HSE06-D3(BJ), 0.28 eV (33%) in rev-vdW-DF2, 0.48 eV (56%) in RPBE. Of 5 differences over 0.3 eV between those cases, r²SCAN+rVV10 had the right sign in 3, and was off by 0.45 eV (55%) on average. One reference was measured in supercritical CO₂, and one is our slope through two measured rates. No barrier of a metal precursor, or on a nitride, was checked. As a rough test of energies, one molecule's ligand exchanges in r²SCAN+rVV10 released this share of a whole cycle's measured heat, which includes the film's condensation: 72% for Al₂O₃.", "In 97 random steps of this kind, searched with one potential, a second search with twice the tries found a path more than 0.1 eV lower, or one with no barrier, in 16, where barriers averaged 0.9 eV. Three slower ones hadn't ended, and neither search can find a mechanism that wasn't among its routes.", "On our structures, mostly of non-metals, VASP's single points repeated 133 of r²SCAN+rVV10's barriers to 0.008 eV on average (1% of their mean size), and 159 reaction energies to 0.012 eV (1%). A finer k-mesh moved such values by under 0.01 eV on average (under 1%), and by 0.17 eV at most.", "Energies are electronic ones, extrapolated to no smearing, with no zero-point, thermal or entropy terms and no spin–orbit coupling. They hold for this slab and coverage, and the slab's size wasn't varied for this case."], "doubts": ["Some of these results are doubtful; see the notes after them."], "reacting_bonds": {"site_and_mechanism": "at the grafted Sn, with the molecule's hydrogen going straight to the NMe₂", "bonds_to_form": ["H155–N128", "Sn126–O154"], "bonds_to_break": ["O154–H155"], "bonds_free_to_break_or_stay": ["Hf107–N128", "Sn126–N128"]}, "outcome": "Two saddles were found on the path.", "values": [{"quantity": "barrier", "definition": "The energy of saddle 2 less that of the adsorbed complex. It's the path's largest rise from a minimum to a later saddle. The path itself starts 1.18 eV above the latter, and no barrier between those two was calculated.", "eV": {"r²SCAN+rVV10": 1.23, "HSE06-D3(BJ)": 1.33, "rev-vdW-DF2": 1.1, "RPBE": 0.68, "ωB97M-V": 1.33}, "agreement": "The slab's 4 methods with dispersion span 0.23 eV, or 19% of r²SCAN+rVV10's value.", "zero_point_term_to_add_eV": {"r²SCAN+rVV10": -0.01}}, {"quantity": "saddle's energy from the gas", "definition": "The energy of saddle 2 less that of the reactants apart. It's negative where the saddle lies below the gas's level.", "eV": {"r²SCAN+rVV10": -0.14, "HSE06-D3(BJ)": 0.06, "rev-vdW-DF2": -0.1, "RPBE": 0.06, "ωB97M-V": -0.02}, "agreement": "The slab's 4 methods with dispersion disagree on the sign, and span 0.20 eV, or 143% of r²SCAN+rVV10's value. RPBE, without dispersion, has the opposite sign to r²SCAN+rVV10.", "zero_point_term_to_add_eV": {"r²SCAN+rVV10": 0.12}}, {"quantity": "reverse barrier", "definition": "The energy of saddle 2 less that of the path's end. It's the largest such rise on the way back from the path's end.", "eV": {"r²SCAN+rVV10": 0.73, "HSE06-D3(BJ)": 0.86, "rev-vdW-DF2": 0.67, "RPBE": 0.95, "ωB97M-V": 0.75}, "agreement": "The slab's 4 methods with dispersion span 0.19 eV, or 26% of r²SCAN+rVV10's value.", "zero_point_term_to_add_eV": {"r²SCAN+rVV10": 0.04}}, {"quantity": "adsorption energy", "definition": "The energy of the adsorbed complex less that of the reactants apart. It's negative where the gas binds, before it reacts. Only places near the reacting sites were searched.", "eV": {"r²SCAN+rVV10": -1.37, "HSE06-D3(BJ)": -1.27, "rev-vdW-DF2": -1.19, "RPBE": -0.62, "ωB97M-V": -1.35}, "agreement": "The slab's 4 methods with dispersion agree on the sign, and span 0.18 eV, or 13% of r²SCAN+rVV10's value. RPBE, without dispersion, has the same sign as r²SCAN+rVV10.", "zero_point_term_to_add_eV": {"r²SCAN+rVV10": 0.13}}, {"quantity": "reaction energy", "definition": "The energy of the products apart less that of the reactants apart. It's negative where the step releases energy. The surface after was relaxed from this path's end, and may not be in its lowest form.", "eV": {"r²SCAN+rVV10": -0.43, "HSE06-D3(BJ)": -0.34, "rev-vdW-DF2": -0.38, "RPBE": -1.06, "ωB97M-V": -0.34}, "agreement": "The slab's 4 methods with dispersion agree on the sign, and span 0.09 eV, or 21% of r²SCAN+rVV10's value. RPBE, without dispersion, has the same sign as r²SCAN+rVV10.", "zero_point_term_to_add_eV": {"r²SCAN+rVV10": 0.05}}, {"quantity": "reaction energy before anything leaves", "definition": "The energy of the path's end less that of the reactants apart.", "eV": {"r²SCAN+rVV10": -0.86, "HSE06-D3(BJ)": -0.8, "rev-vdW-DF2": -0.77, "RPBE": -0.89, "ωB97M-V": -0.77}, "agreement": "The slab's 4 methods with dispersion agree on the sign, and span 0.09 eV, or 10% of r²SCAN+rVV10's value. RPBE, without dispersion, has the same sign as r²SCAN+rVV10.", "zero_point_term_to_add_eV": {"r²SCAN+rVV10": 0.08}}, {"quantity": "desorption energy of what leaves", "definition": "The energy of the products apart less that of the path's end. It includes the surface's relaxation afterwards, and no barrier to it was searched for.", "eV": {"r²SCAN+rVV10": 0.44, "HSE06-D3(BJ)": 0.46, "rev-vdW-DF2": 0.38, "RPBE": -0.17, "ωB97M-V": 0.43}, "agreement": "The slab's 4 methods with dispersion agree on the sign, and span 0.08 eV, or 18% of r²SCAN+rVV10's value. RPBE, without dispersion, has the opposite sign to r²SCAN+rVV10.", "zero_point_term_to_add_eV": {"r²SCAN+rVV10": -0.04}}], "rate_constants": {"about": "log₁₀ of rates in s⁻¹ over one saddle at one site, by harmonic transition-state theory. Each takes its method's energies, and r²SCAN+rVV10's quantum vibrations of the atoms that the zero-point terms cover, with those under 50 cm⁻¹ raised to that. The spread is that of the methods with dispersion. It isn't the whole error, since tunnelling, other paths, anharmonic motion and the other atoms' entropy are left out. None is given where a barrier is too low for the theory, or from a molecule that the method binds by under 3kT. They haven't been checked against measurements, and aren't rates of growth or etching.", "tables": [{"of": "From the gas over saddle 2. It's for a free site and an ideal gas at 1 Torr, and holds while adsorbed molecules mostly desorb again. None is given where they would mostly fill the site.", "rates": [{"celsius": 300, "log10_per_second": {"r²SCAN+rVV10": null, "HSE06-D3(BJ)": 1.1, "rev-vdW-DF2": 2.5, "RPBE": 1.1, "ωB97M-V": 1.8}}, {"celsius": 400, "log10_per_second": {"r²SCAN+rVV10": 2.8, "HSE06-D3(BJ)": 1.3, "rev-vdW-DF2": 2.5, "RPBE": 1.3, "ωB97M-V": 1.9}, "spread_in_decades": 1.5}]}, {"of": "From the adsorbed complex over saddle 2. The molecule can desorb instead, so this doesn't rank gases by how readily they react.", "rates": [{"celsius": 100, "log10_per_second": {"r²SCAN+rVV10": -3.2, "HSE06-D3(BJ)": -4.5, "rev-vdW-DF2": -1.3, "RPBE": 4.2, "ωB97M-V": -4.5}, "spread_in_decades": 3.2}, {"celsius": 200, "log10_per_second": {"r²SCAN+rVV10": 0.4, "HSE06-D3(BJ)": -0.6, "rev-vdW-DF2": 1.9, "RPBE": 6.3, "ωB97M-V": -0.7}, "spread_in_decades": 2.6}, {"celsius": 300, "log10_per_second": {"r²SCAN+rVV10": 2.8, "HSE06-D3(BJ)": 1.9, "rev-vdW-DF2": 3.9, "RPBE": 7.6, "ωB97M-V": 1.9}, "spread_in_decades": 2.0}, {"celsius": 400, "log10_per_second": {"r²SCAN+rVV10": 4.4, "HSE06-D3(BJ)": 3.7, "rev-vdW-DF2": 5.4, "RPBE": 8.5, "ωB97M-V": 3.6}, "spread_in_decades": 1.8}]}, {"of": "Backwards from the path's end over saddle 2. The molecule can desorb instead, so this doesn't rank gases by how readily they react.", "rates": [{"celsius": 100, "log10_per_second": {"r²SCAN+rVV10": 1.5, "HSE06-D3(BJ)": -0.2, "rev-vdW-DF2": 2.3, "RPBE": null, "ωB97M-V": 1.2}, "spread_in_decades": 2.5}, {"celsius": 200, "log10_per_second": {"r²SCAN+rVV10": 3.7, "HSE06-D3(BJ)": 2.3, "rev-vdW-DF2": 4.3, "RPBE": null, "ωB97M-V": 3.4}, "spread_in_decades": 2.0}, {"celsius": 300, "log10_per_second": {"r²SCAN+rVV10": 5.1, "HSE06-D3(BJ)": 3.9, "rev-vdW-DF2": 5.6, "RPBE": null, "ωB97M-V": 4.9}, "spread_in_decades": 1.7}, {"celsius": 400, "log10_per_second": {"r²SCAN+rVV10": 6.1, "HSE06-D3(BJ)": 5.1, "rev-vdW-DF2": 6.5, "RPBE": null, "ωB97M-V": 5.9}, "spread_in_decades": 1.4}]}]}, "notes": ["A separate search over sites and conformers found no product of this equation alone that lies more than 0.05 eV below this path's."], "states": {"about": "All of these are r²SCAN+rVV10's, unless a key names another method. An atom's number is its place in the cell, and a bonded neighbour is any atom within about 1.3 times the sum of the covalent radii, which at a saddle can be a mere contact. Energies count from the surface before the step, with any arriving gas far away. An imaginary wavenumber is from DFT's curvature along a direction that the optimiser's model gave, so its size is a lower limit. Stiff vibrations are the harmonic ones above 1300 cm⁻¹, of the atoms around the reacting bonds alone. A slab's gap and edges are those of the whole thin slab at its k-points, surface states and underside included, so they aren't the material's own. Where a molecule has no bound empty level, its LUMO is a state of its box. The dipole is the whole cell's, and is positive where its positive end is on top.", "in_order": [{"state": "the surface before the step", "is": "a minimum", "lengths_Å": {"Hf107–N128": 2.44, "Sn126–N128": 2.14}, "bonded_neighbours_Å": {"Hf107": "O96 2.04, O83 2.10, O85 2.15, O116 2.16, O114 2.19, O109 2.20, N128 2.44", "Sn126": "O121 1.96, O109 2.24, N137 2.05, N146 2.13, N128 2.14", "N128": "C129 1.48, C127 1.49, Sn126 2.14, Hf107 2.44"}, "bader_charges_e": {"Hf107": 2.73, "Sn126": 2.25, "N128": -1.22}, "gap_eV": {"r²SCAN+rVV10": 3.15, "HSE06-D3(BJ)": 4.21}, "band_edges_from_the_vacuum_eV": {"r²SCAN+rVV10": {"highest_filled": -4.79, "lowest_empty": -1.64}, "HSE06-D3(BJ)": {"highest_filled": -5.44, "lowest_empty": -1.23}}, "dipole_e_Å": 0.43}, {"state": "the arriving gas", "is": "a molecule of H₂O", "lengths_Å": {"O154–H155": 0.96}, "stiff_vibrations_per_cm": [1642, 3811, 3913], "bonded_neighbours_Å": {"O154": "H155 0.96, H156 0.96", "H155": "O154 0.96"}, "bader_charges_e": {"O154": -1.13, "H155": 0.57}, "homo_lumo_gap_eV": {"r²SCAN+rVV10": 7.22, "HSE06-D3(BJ)": 7.97}}, {"state": "the adsorbed complex", "is": "a minimum off the path, the lowest that was found with the gas whole, which may lie at another site", "energy_eV": -1.37, "lengths_Å": {"O154–H155": 0.97, "O154–Hf102": 2.32, "H156–O122": 1.65}, "bonded_neighbours_Å": {"Hf102": "O81 2.03, O114 2.08, O104 2.12, O96 2.15, O110 2.16, O90 2.25, O154 2.32", "O122": "H124 0.96, Hf98 2.09", "O154": "H155 0.97, H156 1.01, Hf102 2.32", "H155": "O154 0.97", "H156": "O154 1.01"}, "bader_charges_e": {"Hf102": 2.73, "O122": -1.27, "O154": -1.25, "H155": 0.6, "H156": 0.65, "sum over the atoms from the gas": 0.0}, "gap_eV": {"r²SCAN+rVV10": 3.2, "HSE06-D3(BJ)": 4.24}, "dipole_e_Å": 0.51, "other_bonds_since_the_reactants": "Hf102–O154 formed"}, {"state": "the path's start", "is": "a minimum", "energy_eV": -0.19, "lengths_Å": {"H155–N128": 1.44, "Sn126–O154": 3.66, "O154–H155": 1.08, "Hf107–N128": 4.34, "Sn126–N128": 2.09}, "other_bonds_since_the_reactants": "Hf107–O154 formed, and O109–Sn126 parted"}, {"state": "saddle 1", "is": "a saddle", "energy_eV": -0.18, "lengths_Å": {"H155–N128": 1.3, "Sn126–O154": 3.62, "O154–H155": 1.17, "Hf107–N128": 4.28, "Sn126–N128": 2.12}, "angles_deg": {"O154–H155–N128": 176, "Hf107–N128–H155": 19, "Sn126–N128–H155": 102, "H155–O154–Sn126": 32, "N128–Sn126–O154": 41}, "imaginary_wavenumber_per_cm": 117, "bonded_neighbours_Å": {"Hf107": "O96 2.05, O83 2.09, O85 2.14, O154 2.15, O116 2.17, O109 2.20, O114 2.31", "Sn126": "O121 1.93, N137 2.04, N146 2.11, N128 2.12", "N128": "H155 1.30, C129 1.47, C127 1.47, Sn126 2.12", "O154": "H156 0.97, H155 1.17, Hf107 2.15", "H155": "O154 1.17, N128 1.30"}, "bader_charges_e": {"Hf107": 2.75, "Sn126": 2.19, "N128": -1.21, "O154": -1.26, "H155": 0.59}, "gap_eV": {"r²SCAN+rVV10": 3.36, "HSE06-D3(BJ)": 4.45}, "dipole_e_Å": 0.89, "other_bonds_since_the_reactants": "Hf107–O154 formed, and O109–Sn126 parted"}, {"state": "intermediate 1", "is": "a minimum", "energy_eV": -0.35, "lengths_Å": {"H155–N128": 1.09, "Sn126–O154": 3.64, "O154–H155": 1.45, "Hf107–N128": 4.11, "Sn126–N128": 2.17}, "other_bonds_since_the_reactants": "Hf107–O154 formed"}, {"state": "saddle 2", "is": "a saddle", "energy_eV": -0.14, "lengths_Å": {"H155–N128": 1.02, "Sn126–O154": 2.69, "O154–H155": 1.87, "Hf107–N128": 4.58, "Sn126–N128": 2.27}, "angles_deg": {"O154–H155–N128": 122, "Hf107–N128–H155": 39, "Sn126–N128–H155": 98, "H155–O154–Sn126": 68, "N128–Sn126–O154": 61}, "imaginary_wavenumber_per_cm": 60, "bonded_neighbours_Å": {"Hf107": "O96 2.05, O154 2.09, O83 2.11, O85 2.14, O116 2.17, O114 2.27, O109 2.27", "Sn126": "O121 1.93, O109 2.54, N137 2.07, N146 2.11, N128 2.27", "N128": "H155 1.02, C129 1.47, C127 1.48, Sn126 2.27", "O154": "H156 0.97, Hf107 2.09", "H155": "N128 1.02"}, "bader_charges_e": {"Hf107": 2.75, "Sn126": 2.24, "N128": -1.13, "O154": -1.28, "H155": 0.46}, "gap_eV": {"r²SCAN+rVV10": 2.63, "HSE06-D3(BJ)": 3.66}, "dipole_e_Å": 1.06, "other_bonds_since_the_reactants": "Hf107–O154 formed"}, {"state": "the path's end", "is": "a minimum", "energy_eV": -0.86, "lengths_Å": {"H155–N128": 1.01, "Sn126–O154": 2.08, "O154–H155": 2.47, "Hf107–N128": 4.55, "Sn126–N128": 4.13}, "bonded_neighbours_Å": {"Hf107": "O96 2.03, O83 2.09, O85 2.14, O116 2.18, O154 2.19, O114 2.22, O109 2.23", "Sn126": "O121 1.96, O154 2.08, O109 2.19, N137 2.04, N146 2.12", "N128": "H155 1.01, C129 1.45, C127 1.45", "O154": "H156 0.96, Sn126 2.08, Hf107 2.19", "H155": "N128 1.01"}, "bader_charges_e": {"Hf107": 2.75, "Sn126": 2.31, "N128": -1.05, "O154": -1.27, "H155": 0.37}, "gap_eV": {"r²SCAN+rVV10": 3.19, "HSE06-D3(BJ)": 4.23}, "dipole_e_Å": 0.33, "other_bonds_since_the_reactants": "Hf107–O154 formed"}, {"state": "the surface after the step", "is": "a minimum", "lengths_Å": {"Sn126–O154": 2.07}, "stiff_vibrations_per_cm": [3816], "bonded_neighbours_Å": {"Hf107": "O96 2.02, O83 2.08, O85 2.14, O116 2.17, O154 2.18, O114 2.22, O109 2.24", "Sn126": "O121 1.96, O154 2.07, O109 2.17, N137 2.04, N146 2.12", "O154": "H156 0.96, Sn126 2.07, Hf107 2.18"}, "bader_charges_e": {"Hf107": 2.75, "Sn126": 2.33, "O154": -1.27}, "gap_eV": {"r²SCAN+rVV10": 3.34, "HSE06-D3(BJ)": 4.37}, "band_edges_from_the_vacuum_eV": {"r²SCAN+rVV10": {"highest_filled": -5.02, "lowest_empty": -1.67}, "HSE06-D3(BJ)": {"highest_filled": -5.66, "lowest_empty": -1.29}}, "dipole_e_Å": 0.44, "other_bonds_since_the_reactants": "Hf107–O154 formed"}, {"state": "the leaving gas", "is": "a molecule of C₂H₇N", "lengths_Å": {"H155–N128": 1.01}, "bonded_neighbours_Å": {"N128": "H155 1.01, C129 1.45, C127 1.45", "H155": "N128 1.01"}, "bader_charges_e": {"N128": -1.03, "H155": 0.34}, "homo_lumo_gap_eV": {"r²SCAN+rVV10": 5.15, "HSE06-D3(BJ)": 5.6}}]}, "structures": {"about": "Positions in Å of the reacting groups and the atoms that hold them, with the vacuum along +z. The slab is periodic in its plane, so two bonded atoms may be printed a cell apart. The minima and saddles are r²SCAN+rVV10's.", "the path's start": "O83 0.37 9.87 13.62; O85 -2.39 10.90 13.97; O96 0.63 12.44 14.77; Hf107 -0.61 10.85 15.16; O109 -1.56 8.91 15.44; O114 -1.73 12.84 15.56; O116 1.18 10.05 16.07; O121 -3.91 8.57 16.73; Sn126 -2.66 7.95 18.07; C127 -3.43 10.53 19.27; N128 -2.20 9.75 19.04; C129 -1.29 9.86 20.18; H130 -3.16 11.58 19.45; H131 -3.99 10.17 20.13; H132 -4.07 10.49 18.39; H133 -0.39 9.27 20.02; H134 -1.76 9.55 21.12; H135 -0.99 10.91 20.29; N137 -3.74 6.86 19.41; N146 -0.95 6.88 17.43; O154 -1.04 11.14 17.28; H155 -1.52 10.50 18.01; H156 -1.50 11.99 17.25", "saddle 1": "O83 0.37 9.86 13.62; O85 -2.39 10.90 13.98; O96 0.63 12.44 14.77; Hf107 -0.61 10.86 15.17; O109 -1.57 8.90 15.46; O114 -1.73 12.85 15.55; O116 1.18 10.05 16.07; O121 -3.92 8.58 16.74; Sn126 -2.62 7.96 18.04; C127 -3.40 10.50 19.30; N128 -2.15 9.78 19.01; C129 -1.21 9.91 20.13; H130 -3.17 11.55 19.51; H131 -3.92 10.08 20.17; H132 -4.07 10.46 18.43; H133 -0.29 9.37 19.91; H134 -1.62 9.56 21.07; H135 -0.95 10.97 20.24; N137 -3.66 6.92 19.45; N146 -0.92 6.86 17.43; O154 -1.05 11.12 17.26; H155 -1.58 10.45 18.06; H156 -1.47 12.00 17.25", "saddle 2": "O83 0.35 9.84 13.63; O85 -2.38 10.89 13.97; O96 0.63 12.44 14.80; Hf107 -0.62 10.87 15.20; O109 -1.58 8.83 15.46; O114 -1.71 12.83 15.56; O116 1.19 10.07 16.08; O121 -3.92 8.94 16.76; Sn126 -2.41 8.40 17.82; C127 -3.03 10.65 19.70; N128 -1.82 9.83 19.49; C129 -1.30 9.33 20.77; H130 -2.81 11.49 20.36; H131 -3.80 10.02 20.15; H132 -3.40 11.02 18.75; H133 -0.40 8.75 20.61; H134 -2.06 8.70 21.23; H135 -1.08 10.17 21.43; N137 -3.61 7.46 19.23; N146 -0.85 7.02 17.46; O154 -1.35 10.78 17.16; H155 -1.14 10.39 18.97; H156 -1.77 11.64 17.28", "the path's end": "O83 0.35 9.87 13.62; O85 -2.39 10.89 13.97; O96 0.64 12.45 14.77; Hf107 -0.61 10.91 15.15; O109 -1.54 8.90 15.46; O114 -1.69 12.80 15.55; O116 1.18 10.08 16.07; O121 -3.86 8.76 16.70; Sn126 -2.11 8.83 17.57; C127 1.09 11.70 19.99; N128 1.29 10.45 19.27; C129 2.68 10.04 19.24; H130 1.68 12.53 19.58; H131 1.37 11.56 21.04; H132 0.04 11.98 19.96; H133 2.81 9.21 18.54; H134 2.98 9.70 20.24; H135 3.38 10.84 18.95; N137 -2.62 9.25 19.50; N146 -0.96 7.06 17.42; O154 -1.26 10.70 17.24; H155 0.96 10.56 18.32; H156 -1.64 11.43 17.74"}, "notes_on_the_results": {"doubts": ["The path's start lies 1.18 eV above the adsorbed complex. No path up to it was converged, so a higher saddle may lie there. Or a much easier way may start from that complex.", "In the adsorbed complex, from which the barrier counts, the gas is bonded to Hf102 and not to the reacting site. It binds there by 1.37 eV in r²SCAN+rVV10, so much of that value may be its release, and not the reaction's own barrier."]}, "run_times": ["search for the lowest product with the learned potential PET-MAD and D3(BJ), 2 runs (156 to 163 atoms): 894 to 1,078 s each on 16 vCPUs (AMD EPYC).", "first guesses at the step's saddles with the learned potential PET-MAD and D3(BJ), 2 runs (156 to 163 atoms): 671 to 743 s each on 16 vCPUs (AMD EPYC).", "relaxations with a learned potential, and not DFT, 3 runs (146 to 156 atoms): 33 to 67 s each on one shared H100.", "checks of the proposed structures with the learned potential PET-MAD and D3(BJ), 3 runs (156 to 163 atoms): 63 to 498 s each on 8 vCPUs (AMD EPYC).", "r²SCAN+rVV10 relaxation in our DFT code, with the learned potential PET-MAD choosing the steps, 15 runs (126 to 156 atoms): 44 to 265 s each on 16 vCPUs (AMD EPYC, Intel Xeon).", "r²SCAN+rVV10 single point in our DFT code, with a search for lower electronic states, 20 runs (126 to 156 atoms): 99 to 861 s each on 16 vCPUs (AMD EPYC, Intel Xeon).", "r²SCAN+rVV10 relaxation of a molecule in our DFT code, with the learned potential PET-MAD choosing the steps (37 atoms): 37 s on 16 vCPUs (AMD EPYC).", "r²SCAN+rVV10 single point of a molecule in our DFT code, with a search for lower electronic states (37 atoms): 30 s on 16 vCPUs (AMD EPYC).", "search for the step's paths with the learned potential PET-MAD and D3(BJ) (156 atoms): 9,115 s on 16 vCPUs (AMD EPYC).", "searches for saddles and their ends with a learned potential, and not DFT, 3 runs (156 atoms): 18 to 574 s each on one shared H100.", "turning groups about their bonds, with no energies: 4 s on 4 vCPUs (AMD EPYC).", "r²SCAN+rVV10 relaxation of a molecule in our DFT code, with the learned potential PET-MAD choosing the steps, 3 runs (3 to 10 atoms): 12 to 69 s each on 8 vCPUs (AMD EPYC, Intel Xeon).", "r²SCAN+rVV10 single point of a molecule in our DFT code, with a search for lower electronic states, 3 runs (3 to 10 atoms): 15 to 32 s each on 8 vCPUs (AMD EPYC).", "r²SCAN+rVV10 search for saddles and their ends in our DFT code, with the learned potential PET-MAD choosing the steps (156 atoms): 2,555 s on 16 vCPUs (AMD EPYC).", "rev-vdW-DF2 single point of a molecule in our DFT code, with a search for lower electronic states, 2 runs (3 to 10 atoms): 11 to 26 s each on 8 vCPUs (AMD EPYC).", "RPBE single point of a molecule in our DFT code, with a search for lower electronic states, 2 runs (3 to 10 atoms): 6 to 16 s each on 8 vCPUs (AMD EPYC).", "HSE06-D3(BJ) single point of a molecule in our DFT code, with a search for lower electronic states, 2 runs (3 to 10 atoms): 12 to 31 s each on 8 vCPUs (AMD EPYC).", "ωB97M-V single point of a molecule in our DFT code, with a search for lower electronic states, 2 runs (3 to 10 atoms): 34 to 71 s each on 8 vCPUs (AMD EPYC).", "rev-vdW-DF2 single point in our DFT code, with a search for lower electronic states (153 atoms): 95 s on 16 vCPUs (AMD EPYC).", "RPBE single point in our DFT code, with a search for lower electronic states (153 atoms): 84 s on 16 vCPUs (AMD EPYC).", "HSE06-D3(BJ) single point in our DFT code, with a search for lower electronic states (153 atoms): 25 s on one H100.", "ωB97M-V single point in our DFT code, with a search for lower electronic states (153 atoms): 56 s on one H100.", "rev-vdW-DF2 single points on 5 structures in our DFT code, with a search for lower electronic states (156 atoms): 820 s on 16 vCPUs (AMD EPYC 9755).", "RPBE single points on 5 structures in our DFT code, with a search for lower electronic states (156 atoms): 490 s on 16 vCPUs (AMD EPYC 9755).", "HSE06-D3(BJ) single points on 5 structures in our DFT code, with a search for lower electronic states (156 atoms): 164 s on one H100.", "ωB97M-V single points on 5 structures in our DFT code, with a search for lower electronic states (156 atoms): 348 s on one H100.", "r²SCAN+rVV10 force constants by finite differences in our DFT code, 6 runs (146 to 156 atoms): 682 to 4,663 s each on 16 vCPUs (AMD EPYC, Intel Xeon).", "r²SCAN+rVV10 force constants by finite differences in our DFT code, 2 runs (3 to 10 atoms): 35 to 254 s each on 8 vCPUs (AMD EPYC, Intel Xeon)."]}